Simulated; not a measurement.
{"formula": "Cs2RbCrOF5", "space_group": "Fmm2", "property": "effective masses", "method": {"name": "r²SCAN+U without spin–orbit coupling or phonons, as the bare bands' conductivity masses, averaged over each edge's carriers at 300 K", "program": "The DFT code and BoltzTraP2 26.3.1"}, "notes": ["A carrier's mass is the harmonic mean over directions.", "The distance to the next band is the least at one k-point, among the states within 0.1 eV of the edge.", "A density-of-states mass is that of one band with both spins which would hold as many carriers.", "The moments are held in their order, which a real crystal may have lost at 300 K. Another order, even of nearly the same energy, can halve or double a heavy mass.", "Values are capped at 50 mₑ. A heavier mass is only rough, and the interpolation's noise can make it far too light.", "These masses can depend strongly on the U, and with the same U two codes differed by a quarter in one of our tests. Real carriers in such a crystal may hop as small polarons, which are left out.", "Coordinates of k are in the reciprocal axes of the conventional cell.", "The remaining notes are on the crystal's structure and ground state.", "In our tests on five chlorides and bromides, the gap in r²SCAN with a U was up to 1.5 eV too narrow. We have tested no fluoride, whose gap may be several eV too narrow.", "r²SCAN+U can choose the wrong magnetic order, or give one to a crystal that really has none.", "With a U, an order of the d orbitals can distort a crystal far more than it really does."], "caution": "Some of these results are doubtful; see the notes after them.", "values": {"electron_mass_mₑ": 7.3, "electron_masses_by_direction_mₑ": {"along b": 6.0, "along a": 6.2, "along c": 12}, "electron_density_of_states_mass_mₑ": 3.6, "effective_density_of_conduction_states_at_300_K_per_cm3": 1.7e+20, "conduction_bottom_at": "zone-boundary point k = (0, 1, 0)", "distance_to_the_next_conduction_band_of_its_spin_eV": 1.83, "distance_to_the_conduction_bottom_of_the_other_spin_eV": 1.71, "hole_mass_mₑ": 9.0, "hole_masses_by_direction_mₑ": {"along b": 5.5, "along a": 7.0, "along c": "over 50"}, "hole_density_of_states_mass_mₑ": 6.9, "effective_density_of_valence_states_at_300_K_per_cm3": 4.6e+20, "valence_top_at": "zone-boundary point k = (0, 0, 1)", "distance_to_the_next_valence_band_of_its_spin_eV": 1.3, "distance_to_the_valence_top_of_the_other_spin_eV": 1.83}, "structure": {"cell": {"a": 9.098, "b": 9.202, "c": 9.126}, "sites": [["Cs", "8b", 0.25, 0.25, 0], ["Rb", "4a", 0, 0, 0.249], ["Cr", "4a", 0, 0, 0.7613], ["O", "4a", 0, 0, 0.9454], ["F", "4a", 0, 0, 0.5422], ["F", "8c", 0, 0.2086, 0.7496], ["F", "8d", 0.2062, 0, 0.739]], "relaxed_in": "r²SCAN+U (U = 1 eV on Cr)", "starting_structure": "a calculated one from the Alexandria database"}, "ground_state": {"method": "r²SCAN+U", "program": "dft", "energy_above_hull_meV_per_atom": 73, "magnetic_order": "ferromagnetic", "kind_of_order_is_decided_in_this_method": false}, "notes_on_the_results": {"notes": ["Holes, whose edge lies at the zone-boundary point k = (0, 0, 1): 5.49 mₑ along b, 6.95 along a and 130 along c, with a harmonic mean of 8.99. Their density-of-states mass, that of one band with both spins which would hold as many carriers as all their valleys do, is 6.94 mₑ. At the edge's own wavevector, the next band of its spin lies 1.51 eV lower. Among the states within 0.1 eV of the edge, that vertical distance falls to about 1.30 eV. The other spin's edge lies about 1.83 eV lower.", "The gap of these bands, 0.74 eV, is well under HSE06's, 2.48, but HSE06 can overstate the gaps of such compounds, so either may be the nearer.", "The remaining notes are on the crystal's structure and ground state.", "The crystal's structure is within 0.1 Å of space group I4mm.", "The crystal's relaxation began in space group I4mm with 10 atoms in the primitive cell, and didn't keep that symmetry.", "The magnetic order is undecided, since the lowest states are too close to rank with confidence.", "The gap depends on the order: in r²SCAN+U and on the same k-points, another state, with opposed spins and no net moment, has a gap that is 0.05 eV wider."], "on_the_method": {"known_error": "We have no test on magnets or on bands as narrow as its electrons' and holes', whose masses depend strongly on the functional and the U, and whose real carriers often hop as small polarons."}}, "run_times": {"this_property": ["r²SCAN+U single point with band energies, 4 runs (10 atoms, 6×6×6 k-mesh, spin-polarised): from 17 s (bands at 64 k-points) to 44 s (bands at 167 k-points) on 16 vCPUs (Intel Xeon), summing to 2.3 min.", "r²SCAN+U single point with band energies (10 atoms, 6×6×6 k-mesh, bands at 1 k-point, spin-polarised): 32 s on 4 vCPUs (Intel Xeon).", "BoltzTraP2, band interpolation and Boltzmann transport (10 atoms, 2 bands, 191 irreducible k-points): 3 s on 4 vCPUs (Intel Xeon).", "Together these used 39 vCPU-minutes."]}}